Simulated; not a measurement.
{"formula": "Ti3SnO8", "space_group": "Immm", "property": "relaxed structure and formation energy", "method": {"name": "r²SCAN", "program": "our DFT code", "known_error": "On oxides and halides in our tests, it missed measured formation enthalpies by 0.07 eV per atom and volumes by 1% on average. Its competing phases and elements may have used one too. Put on one zero, their energies agreed within 0.13 meV per atom in nine of ten, but about one magnetic run in fifty ended in another state."}, "notes": ["The values with spin–orbit coupling rest on a further run, with no atom moved. All the others leave it out.", "The hull is built from a list of measured and predicted phases of these elements, in the same method. Most of those were relaxed by a learned potential and then loosely by DFT, which in a few left the potential's cell as it was.", "In our tests the cohesive energies of 22 transition metals missed by 0.4 eV per atom on average, and a compound carries its elements' errors in proportion.", "A label such as Ti1 counts that element's sites, in the structure's order.", "The formation energy is relative to ω-Ti (lower in r²SCAN than its usual form), grey Sn and O₂ molecules.", "The gap in r²SCAN is typically 20 to 30% too narrow, by our tests."], "caution": "Some of these results are doubtful; see the notes after them.", "values": {"formation_energy_eV_per_atom": -2.925, "energy_above_hull_meV_per_atom": 37, "cohesive_energy_eV_per_atom": 6.26, "band_gap_eV": 2.21, "gap_is_direct": true, "least_direct_gap_eV": 2.21, "density_g_per_cm3": 4.98, "volume_Å3_per_atom": 10.84, "magnetic_order": "none", "formation_energy_with_spin_orbit_eV_per_atom": -2.923, "band_gap_with_spin_orbit_eV": 2.21, "least_direct_gap_with_spin_orbit_eV": 2.21, "dimensions_of_bonding": 3, "is_polar": false, "nearest_neighbours_Å": {"Ti–O": 1.95, "Sn–O": 2.04}, "neighbours": {"Ti1": "6 O (4 at 1.95 and 2 at 2.02 Å) [TiO₆ octahedron, angles 85 to 95°]", "Ti2": "6 O (4 at 1.96 and 2 at 1.97 Å) [TiO₆ octahedron, angles 79 to 100°]", "Sn": "6 O (2 at 2.04 and 4 at 2.05 Å) [SnO₆ octahedron, angles 79 to 101°]", "O1": "3 Ti (2 at 1.96 and 1 at 2.02 Å)", "O2": "2 Ti at 1.96 Å and 1 Sn at 2.04 Å", "O3": "2 Ti at 1.95 and 1.97 Å and 1 Sn at 2.05 Å"}, "shortest_distances_of_other_pairs_Å": {"Ti–Ti": 3.0, "Ti–Sn": 3.02}, "lowest_mixture_of_other_formulas": [{"formula": "TiO2", "space_group": "I4_1/amd", "share_of_atoms": 0.75, "formation_energy_eV_per_atom": -3.326, "structure_is_from": "the Materials Project"}, {"formula": "SnO2", "space_group": "P4_2/mnm", "share_of_atoms": 0.25, "formation_energy_eV_per_atom": -1.869, "structure_is_from": "the Materials Project"}], "energy_above_that_mixture_meV_per_atom": 37}, "structure": {"cell": {"a": 6.032, "b": 6.565, "c": 6.568}, "sites": [["Ti", "2a", 0, 0, 0], ["Ti", "4f", 0.2513, 0.5, 0], ["Sn", "2b", 0, 0.5, 0.5], ["O", "4i", 0, 0, 0.3072], ["O", "4j", 0.5, 0, 0.3105], ["O", "8n", 0.2384, 0.1997, 0]], "relaxed_in": "r²SCAN", "before_relaxation": {"source": "an ordered model of a disordered alloy, made by putting other elements into a structure from the Materials Project or the Crystallography Open Database and relaxing it with the learned potential PET-OMat", "space_group": "Immm", "cell": {"a": 6.074, "b": 6.649, "c": 6.651}, "sites": [["Ti", "2a", 0, 0, 0], ["Ti", "4f", 0.2518, 0.5, 0], ["Sn", "2b", 0, 0.5, 0.5], ["O", "4i", 0, 0, 0.308], ["O", "4j", 0.5, 0, 0.3117], ["O", "8n", 0.2371, 0.1997, 0]]}}, "repeats": [{"of": "relaxation and ground state", "report": ["VASP relaxed Ti₃SnO₈ again in r²SCAN, from our DFT code's structure but with its own starting spins, with VASP's own PAW files and energies of the elements. Our DFT code's values are in brackets.", "It has space group Immm, with a = 6.031 Å (6.032 Å), b = 6.565 Å (6.565 Å), c = 6.569 Å (6.568 Å), and no atom shifted by more than 0.002 Å within the cell.", "Formation energy: −2.936 eV per atom (−2.925).", "Volume: 10.84 Å³ per atom (10.84).", "Gap: 2.19 eV (2.21)."], "run_times": {"this_calculation": ["The learned potential PET-OMat, finite-difference Hessian to precondition DFT's relaxation (12 atoms): 9 s on 4 vCPUs (Intel Xeon)."]}}], "notes_on_the_results": {"notes": ["A learned potential took the relaxation's first steps, and DFT finished it. Its relaxation looked for no distortion of lower symmetry, except any that an order of spins or orbitals brings. A separate calculation of its harmonic phonons, in the same method, gave an imaginary mode. That may mean that the crystal would distort at 0 K. These values are for the structure as given.", "Another structure of this formula, one from Alexandria in space group P2, lies 14 meV per atom below the crystal. That structure has a formation energy of −2.939 eV per atom and 10.6 Å³ per atom, and is listed with 12 atoms in its primitive cell. On its own mesh of k-points, that structure's gap is 2.9 eV in r²SCAN.", "The TiO₂ in the mixture lies 14 meV per atom below its usual form, which is in space group P4_2/mnm (COD 9001681).", "No moments survive from a start with parallel spins.", "The band gap is direct, at Γ."]}, "run_times": {"relaxation_and_ground_state": ["The learned potential PET-MAD, first guess at the structure, which DFT may not use (12 atoms): 9 s on 4 vCPUs (Intel Xeon).", "Our DFT code, r²SCAN single point, 3 runs (12 atoms): from 6 s (45 k-points) to 9 s (288 k-points) on 4 vCPUs (AMD EPYC), summing to 23 s.", "Our DFT code, r²SCAN relaxation (12 atoms, 4×4×4 k-mesh, 5 steps): 10 s on 4 vCPUs (AMD EPYC).", "Our DFT code, r²SCAN single point with band energies, 2 runs (12 atoms, 4×4×4 k-mesh): 6 s (bands at 4 k-points) and 12 s (bands at 107 k-points) on 4 vCPUs (AMD EPYC).", "Our DFT code, r²SCAN+SOC single point with band energies (12 atoms, 45 k-points, bands at 9 k-points): 11 s on 4 vCPUs (AMD EPYC).", "Together these used 4.7 vCPU-minutes."]}}